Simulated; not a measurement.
{"film": "amorphous In–Ga oxide (In:Ga = 1:1)", "defect": "an oxygen vacancy", "method": "Plane-wave PAW DFT in VASP 6.6.1, with the potentials In_d, Ga_d_GW, Zn, O and H, at 450 eV, in a periodic amorphous cell of about 72 metal atoms, made self-consistent at the one k-point (¼, ¼, ¼). Each run begins with a rough one in PBEsol, which in a charged cell gives a BRMIX warning, as it starts from neutral atoms. Every run is a single point at a structure that r²SCAN relaxed in our DFT code, in a cell that a learned potential had quenched. A defect's structure is a minimum from a search about one site. It needn't be the lowest there, nor its charge the stable one. The cell has one defect for about 100 O, and a uniform background cancels any charge. Its O are matched to the perfect film's by the least movement, which also names any vacant site, and a distance from the defect is from the nearest of that site and its H. The O K edge is the absorption of X-rays by one O's 1s electron, in the dipole approximation, as the mean of three polarisations. The cell is made self-consistent, without spin, with a whole 1s electron or half of one taken from that O and from the cell, in the meta-GGA r²SCAN or LAK. With that density held, the empty levels are found at four special k-points. A line's energy is its level, plus the cost in total energy of the whole hole in the same functional, plus one constant for each method, which puts crystalline ZnO's highest peak at 537.6 eV, the median of seven published spectra, which span 1.1 eV. Lines are Gaussians, 1 eV wide at half height, and there are no vibrations or excitations of a second electron. Everything is for 528 to 548 eV. The edge is where the cross-section first reaches 0.25 Mb, the mean energy is weighted by it, and a peak is a maximum that stands out by 3% of the highest. An initial-state shift is the depth of r²SCAN's 1s level with no hole, less the mean in the perfect cell. For that, the levels of the half of the atoms that lie furthest from the defect are aligned with the perfect cell's. The O is the hydroxyl's, or at a vacancy the one within 4 Å whose level the vacancy changes most, up or down. It's compared with the O at the same site of the perfect film. A film's spectrum would be the mean over all its O. In, Ga and Zn count as bonded to O within 2.65, 2.35 and 2.5 Å, and to H within 2.45, 2.2 and 2.25, and H to O within 1.3.", "film's_making": "The film is modelled by 8 cubic, periodic and stoichiometric cells of 180 atoms, with no surface and no hydrogen of their own. A learned potential cooled each from a melt, at 10 K/ps from 1,900 to 700 K, at no pressure. r²SCAN relaxed the cells to zero pressure, though a cube keeps a shear stress of about 1 GPa, and aged them: it put a vacancy (neutral, and +2) or a proton at each O, or a hydride beside each metal atom, relaxed, undid that and relaxed again, and kept any form that was over 0.04 eV lower with no O–O or metal–metal bond. A wider search can still find lower ones. A sputtered or ALD film isn't made so, and its structure may differ.", "known_errors": "At three sites in r²SCAN with a whole hole, a 3×3×3 mesh in place of the four k-points changed the cross-section by 1% on average, and moved the edge and peaks by at most 0.1 eV, though a faint peak can come or go. No larger cell was tried, and no second code has repeated a spectrum.", "lab_check": "Six measured peaks of crystalline β-Ga₂O₃, In₂O₃ and Mg(OH)₂ were compared with our nearest ones. On the scale that we had fixed beforehand, from the highest peaks of ZnO and MgO, r²SCAN's with a whole hole were 1.0 eV off on average, or 30% of the peaks' spacing, which misses our bar of 15%. That matched different peaks of MgO, so after seeing the spectra we set the scale here on ZnO alone. On it the miss is 0.5 eV (15%) with a whole hole in either functional, which is no fresh test. Half a hole does as well on the oxides, but gives no separate first peak in the hydroxide. The heights weren't checked, and we found no measured spectrum of a film like these or of a defect.", "series": "O K edges: oxygen vacancies in amorphous In–Ga oxide (In:Ga = 1:1)", "cell": {"name": "cell 5, site 99", "atoms_with_no_defect": "In36 Ga36 O108", "side_Å": 13.21, "film's_density_g/cm³": 6.02}, "charge": "0", "metals_about_the_vacant_site_in_the_perfect_film": "Ga3", "atoms_within_4_Å_of_the_defect_or_described_below,_by_their_numbers_in_this_cell,_xyz_in_Å": "the vacant site: 0.00 0.00 0.00; Ga 67: -0.38 -0.52 -1.24; Ga 43: -0.47 -1.48 1.02; O 175: 0.29 1.18 -1.51; Ga 57: 1.66 1.63 -0.33; O 112: 2.59 0.09 -0.13; O 131: -2.18 -0.18 -1.89; O 142: -2.38 -1.49 1.02; O 72: 0.41 -1.75 -2.39; O 149: 1.04 2.66 1.05; O 117: -0.04 -1.47 2.91; O 130: 0.12 -3.29 0.71; O 118: -0.47 1.26 3.13; O 166: -2.81 1.86 0.59; In 20: -3.44 -0.03 -0.17; Ga 69: 1.20 2.09 2.81; Ga 70: 0.22 2.93 -2.43; O 162: 2.77 1.11 2.49; O 94: 2.04 2.91 -1.64; O 169: -1.72 2.70 -2.32; O 99: 2.53 -2.41 1.86", "O": "atom 94", "is": "the most changed O within 4 Å", "neighbours_(and_how_many_O_each_metal_has)": "Ga at 1.87 Å (4 O), Ga at 1.99 Å (5 O), In at 2.06 Å (4 O)", "from_the_defect_Å": 3.91, "in_the_perfect_film": "Ga at 1.88 Å (4 O), Ga at 1.91 Å (5 O), In at 2.16 Å (5 O)", "moved_from_there_Å": 0.66, "initial-state_shift_in_r²SCAN_eV": -0.36, "of_which_the_change_from_the_perfect_film_eV": -0.68, "absorption_in_the_perfect_film": {"cross-section_in_Mb_at_every_0.5_eV_from_528_eV": {"r²SCAN, whole hole": "0.00 0.00 0.00 0.00 0.00 0.00 0.02 0.06 0.15 0.30 0.58 0.95 1.14 1.12 0.98 0.93 0.89 0.77 0.64 0.60 0.63 0.60 0.57 0.60 0.57 0.53 0.56 0.57 0.54 0.50 0.47 0.40 0.36 0.36 0.36 0.35 0.33 0.29 0.31 0.33 0.31", "r²SCAN, half a hole": "0.00 0.00 0.00 0.00 0.00 0.01 0.04 0.09 0.18 0.31 0.50 0.78 0.96 0.95 0.99 1.10 1.16 1.01 0.83 0.81 0.79 0.72 0.71 0.70 0.66 0.69 0.72 0.71 0.68 0.64 0.56 0.49 0.48 0.47 0.46 0.42 0.36 0.36 0.38 0.35 0.34", "LAK, whole hole": "0.00 0.00 0.00 0.00 0.00 0.00 0.02 0.07 0.16 0.32 0.61 0.96 1.13 1.13 0.97 0.88 0.83 0.72 0.59 0.56 0.60 0.57 0.54 0.58 0.55 0.51 0.54 0.55 0.53 0.50 0.47 0.40 0.37 0.36 0.35 0.34 0.32 0.28 0.30 0.33 0.31"}, "peaks_in_eV_(and_Mb)": {"r²SCAN, whole hole": "534.2 (1.15), 538.1 (0.63), 541.3 (0.57)", "r²SCAN, half a hole": "535.9 (1.16), 541.1 (0.73)", "LAK, whole hole": "534.2 (1.15), 538.0 (0.60), 539.6 (0.58), 541.4 (0.55)"}, "edge_eV": {"r²SCAN, whole hole": 532.37, "r²SCAN, half a hole": 532.28, "LAK, whole hole": 532.33}, "mean_energy_eV": {"r²SCAN, whole hole": 538.62, "r²SCAN, half a hole": 538.94, "LAK, whole hole": 538.59}}, "absorption_with_the_defect": {"cross-section_in_Mb_at_every_0.5_eV_from_528_eV": {"r²SCAN, whole hole": "0.00 0.00 0.00 0.00 0.00 0.01 0.04 0.11 0.26 0.50 0.76 0.96 0.99 0.80 0.64 0.62 0.71 0.70 0.55 0.56 0.68 0.66 0.61 0.67 0.74 0.77 0.70 0.59 0.50 0.44 0.43 0.44 0.48 0.51 0.46 0.39 0.35 0.36 0.37 0.34 0.33", "r²SCAN, half a hole": "0.00 0.00 0.00 0.00 0.01 0.03 0.07 0.15 0.28 0.44 0.63 0.80 0.89 0.94 0.86 0.76 0.82 0.73 0.62 0.69 0.73 0.67 0.69 0.77 0.87 0.95 0.91 0.79 0.65 0.55 0.51 0.55 0.63 0.62 0.54 0.45 0.43 0.45 0.43 0.41 0.38", "LAK, whole hole": "0.00 0.00 0.00 0.00 0.00 0.02 0.05 0.13 0.28 0.51 0.77 0.98 0.97 0.73 0.60 0.61 0.69 0.66 0.52 0.53 0.64 0.62 0.58 0.63 0.70 0.74 0.69 0.59 0.50 0.45 0.43 0.44 0.47 0.50 0.46 0.38 0.34 0.35 0.36 0.33 0.32"}, "peaks_in_eV_(and_Mb)": {"r²SCAN, whole hole": "533.8 (1.01), 536.2 (0.74), 538.1 (0.69), 540.4 (0.77), 544.4 (0.51)", "r²SCAN, half a hole": "534.5 (0.94), 536.0 (0.82), 537.8 (0.74), 540.6 (0.96), 544.2 (0.64)", "LAK, whole hole": "533.7 (1.01), 536.2 (0.71), 538.1 (0.65), 540.5 (0.74), 544.4 (0.50)"}, "edge_eV": {"r²SCAN, whole hole": 531.98, "r²SCAN, half a hole": 531.89, "LAK, whole hole": 531.93}, "mean_energy_eV": {"r²SCAN, whole hole": 538.92, "r²SCAN, half a hole": 539.24, "LAK, whole hole": 538.91}}, "change_from_the_perfect_film_eV": {"edge": {"r²SCAN, whole hole": -0.38, "r²SCAN, half a hole": -0.4, "LAK, whole hole": -0.41}, "mean energy": {"r²SCAN, whole hole": 0.3, "r²SCAN, half a hole": 0.3, "LAK, whole hole": 0.32}}, "run_times": ["r²SCAN ground state, with core levels and field gradients, in VASP, 2 runs (179 to 180 atoms): 792 to 884 s each on 16 vCPUs (AMD EPYC, Intel Xeon).", "r²SCAN single point with a core hole, and its absorption at that density, in VASP, 2 runs (179 to 180 atoms): 1,796 to 2,935 s each on 16 vCPUs (AMD EPYC).", "r²SCAN single point with half a core hole, and its absorption at that density, in VASP, 2 runs (179 to 180 atoms): 2,926 to 3,289 s each on 16 vCPUs (AMD EPYC, Intel Xeon).", "LAK single point with a core hole, and its absorption at that density, in VASP, 2 runs (179 to 180 atoms): 1,815 to 2,197 s each on 16 vCPUs (AMD EPYC).", "LAK ground state, with core levels and field gradients, in VASP, 2 runs (179 to 180 atoms): 625 to 888 s each on 16 vCPUs (AMD EPYC, Intel Xeon)."]}